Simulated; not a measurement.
{"formula": "La2Ni3PdGa4", "space_group": "P-4m2", "property": "relaxed structure and formation energy", "method": {"name": "r²SCAN", "program": "dft", "known_error": "On alloys and other crystals with few anions or none in our tests, it missed measured formation enthalpies by 0.05 eV per atom and volumes by 1.5% on average. Its competing phases and elements may have used any of our builds. Put on one zero, their energies agreed within 0.13 meV per atom in nine of ten, but about one magnetic run in fifty ended in another state."}, "notes": ["A learned potential took the relaxation's first steps, and DFT finished it. No distortion of lower symmetry was looked for, except any that an order of spins or orbitals brings, so the crystal may be unstable against one.", "The hull is built from a list of measured and predicted phases of these elements, in the same method. Most of those were relaxed by a learned potential and then loosely by DFT, which in a few left the potential's cell as it was.", "In our tests the cohesive energies of 22 transition metals missed by 0.4 eV per atom on average, and a compound carries its elements' errors in proportion.", "The states at the Fermi level are averaged over about 0.1 eV.", "A label such as Ni1 counts that element's sites, in the structure's order.", "Our list of phases has no other structure of this formula, so none was compared."], "values": {"formation_energy_eV_per_atom": -0.632, "energy_above_hull_meV_per_atom": 20, "cohesive_energy_eV_per_atom": 4.36, "band_gap_eV": 0.0, "states_at_fermi_level_per_eV_per_atom": 0.75, "unenhanced_sommerfeld_coefficient_mJ_per_K2_per_mol_of_atoms": 1.76, "density_g_per_cm3": 7.8, "volume_Å3_per_atom": 17.87, "magnetic_order": "none", "dimensions_of_bonding": 3, "is_polar": false, "nearest_neighbours_Å": {"Ni–Ga": 2.4, "Pd–Ga": 2.49, "La–Ga": 3.23}, "neighbours": {"La": "8 Ga (4 at 3.23 and 4 at 3.25 Å), 6 Ni (4 at 3.25 and 2 at 3.27 Å) and 2 Pd at 3.27 Å", "Ni1": "4 Ga at 2.49 Å, 4 Pd at 3.02 Å and 4 La at 3.27 Å [distorted cuboctahedron]", "Ni2": "5 Ga (1 at 2.40 and 4 at 2.46 Å) and 4 La at 3.25 Å", "Pd": "4 Ga at 2.49 Å, 4 Ni at 3.02 Å and 4 La at 3.27 Å [distorted cuboctahedron]", "Ga1 and Ga2": "4 Ni at 2.46 Å, 4 Ga at 3.02 Å and 4 La at 3.23 Å", "Ga3": "3 Ni (1 at 2.40 and 2 at 2.49 Å), 2 Pd at 2.49 Å and 4 La at 3.25 Å"}, "shortest_distances_of_other_pairs_Å": {"Ni–Ni": 3.89}, "lowest_mixture_of_other_formulas": [{"formula": "LaNi2Ga3", "space_group": "Cmcm", "share_of_atoms": 0.6, "formation_energy_eV_per_atom": -0.612, "structure_is_by_analogy": true}, {"formula": "LaNi4Ga", "space_group": "Cmmm", "share_of_atoms": 0.15, "formation_energy_eV_per_atom": -0.408, "structure_is_by_analogy": true}, {"formula": "LaPdGa", "space_group": "Pnma", "share_of_atoms": 0.15, "formation_energy_eV_per_atom": -0.89, "structure_is_by_analogy": true}, {"formula": "LaPd2Ga", "space_group": "Pnma", "share_of_atoms": 0.1, "formation_energy_eV_per_atom": -0.898, "structure_is_from": "the Materials Project"}], "energy_above_that_mixture_meV_per_atom": 20}, "structure": {"cell": {"a": 4.27, "c": 9.803}, "sites": [["La", "2g", 0, 0.5, 0.2528], ["Ni", "1a", 0, 0, 0], ["Ni", "2g", 0, 0.5, 0.6249], ["Pd", "1b", 0.5, 0.5, 0], ["Ga", "1c", 0.5, 0.5, 0.5], ["Ga", "1d", 0, 0, 0.5], ["Ga", "2g", 0, 0.5, 0.8699]], "relaxed_in": "r²SCAN", "before_relaxation": {"source": "a calculated one from the Alexandria database", "space_group": "P-4m2", "cell": {"a": 4.284, "c": 9.952}, "sites": [["La", "2g", 0, 0.5, 0.2539], ["Ni", "1a", 0, 0, 0], ["Ni", "2g", 0, 0.5, 0.6254], ["Pd", "1b", 0.5, 0.5, 0], ["Ga", "1c", 0.5, 0.5, 0.5], ["Ga", "1d", 0, 0, 0.5], ["Ga", "2g", 0, 0.5, 0.8688]]}}, "notes_on_the_results": {"notes": ["The formation energy is relative to double hcp La, ferromagnetic fcc Ni, fcc Pd (ferromagnetic in r²SCAN, unlike the real metal; the moments lower that metal by about 10 meV per Pd atom) and α-Ga.", "No lower state came from starting with parallel or opposed spins."]}, "run_times": {"relaxation_and_ground_state": ["The learned potential PET-OMat, first guess at the structure, which DFT may not use (10 atoms): 9 s on 4 vCPUs (Intel Xeon).", "r²SCAN single point, 9 runs (10 atoms): from 11 s (196 k-points, light settings) to 37 s (192 k-points, spin-polarised, light settings) on 4 vCPUs (AMD EPYC), summing to 3.3 min.", "r²SCAN single point, 3 runs (20 atoms, spin-polarised, light settings): from 23 s (100 k-points) to 27 s (128 k-points) on 16 vCPUs (AMD EPYC), summing to 74 s.", "r²SCAN relaxation (10 atoms, 216 k-points, 5 steps): 34 s on 4 vCPUs (AMD EPYC).", "r²SCAN single point with band energies (10 atoms, 256 k-points, bands at 126 k-points): 13 s on 16 vCPUs (AMD EPYC).", "Together these used 39 vCPU-minutes."]}}